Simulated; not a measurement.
{"formula": "Hf2Mn3Ni", "space_group": "R-3m", "property": "Bader charges", "method": {"name": "r²SCAN, with Bader's analysis of the density", "program": "our DFT code", "known_error": "In our tests on over 100 crystals, our DFT code's and VASP's mean charges of an element differed by 0.01 e in the median, and by about 0.3 e at most, in perchlorates, where our DFT code's match a calculation with all the electrons."}, "notes": ["A Bader charge is not an oxidation state: in a salt it's usually smaller, and in an alloy it also counts how the atoms share the space.", "Our own script averages the atoms' charges, and gives any maximum of the density on a bond between two like atoms of a non-metal or metalloid to those atoms.", "Electrons between the atoms, as in an electride, count as an atom's unless the density has a maximum there.", "The values leave out spin–orbit coupling.", "The remaining notes are on the crystal's structure and ground state.", "r²SCAN can give a metal moments that are too large, or that the real one lacks, and can choose the wrong order.", "r²SCAN's large moments on Mn made several metals' volumes over 5% too large in our tests."], "structure": {"cell": {"a": 5.164, "c": 12.052}, "sites": [["Hf", "6c", 0, 0, 0.3746], ["Mn", "9d", 0.5, 0, 0.5], ["Ni", "3a", 0, 0, 0]], "relaxed_in": "r²SCAN", "starting_structure": "a calculated one from the Alexandria database"}, "values": {"mean_charges_e": {"Hf": 1.13, "Mn": -0.38, "Ni": -1.12}, "mean_basin_volumes_Å3": {"Hf": 15.8, "Mn": 15.0, "Ni": 16.2}}, "ground_state": {"method": "r²SCAN", "program": "our DFT code", "energy_above_hull_meV_per_atom": 13, "magnetic_order": "ferrimagnetic"}, "run_times": {"this_property": ["Our DFT code, r²SCAN single point with Bader charges (6 atoms, 1,024 k-points, spin-polarised): 2.1 min on 4 vCPUs (AMD EPYC)."]}}